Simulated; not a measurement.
{"formula": "Cu2O", "space_group": "Pn-3m", "property": "a dopant's or impurity's charge states, levels and formation energy", "of": {"defect": "Re on Cu's site"}, "series": ["Guests on Cu's site in Cu2O (Pn-3m)", "Re on Cu's site in different crystals"], "results": {"r²SCAN": {"method": {"name": "r²SCAN supercell at one k-point, searched from several starting structures in PBEsol, corrected for its size, and set against HSE06's band edges, with the energies of the states that are stable or nearly so from a larger supercell of 120 atoms", "program": "VASP 6.6.1 for the supercells and the alignment of the band edges, and our DFT code for the host's permittivities, gap in HSE06 and competing phases, with our own scripts for the search, the relaxations and the size correction", "known_error": "As it's run here, against 33 measured levels of 4d and 5d metals on a site (21 in Si or Ge), this method was 0.18 eV off on average, or 14% of the gap (35% at worst), and mostly too high, where guessing mid-gap is 26% off. Any that it didn't find in the gap (5) count as at its edge. That passed our mark. The tests of the method as it's run here weren't blind: the calculation, and our rules for which values count, were refined after results on those cases had been seen, though nothing was fitted to them. Formation energies were checked only for 8 interstitial 3d metals in Si, and were 0.43 eV (16%) from measured ones on average, and mostly too low.", "formation_energies": "They are VASP's, all lowered by 0.08 eV, which is our DFT code's difference from it on single points at a charge of +1, each with its own elements. That is because VASP's PAW files here are lighter."}, "values": {"host_band_gap_in_HSE06_eV": 2.03, "stable_charges": [2, 1, 0, -1], "transition_levels": [{"charges": "+2/+1", "above_valence_band_eV": 0.09, "below_conduction_band_eV": 1.95}, {"charges": "+1/0", "above_valence_band_eV": 1.23, "below_conduction_band_eV": 0.8}, {"charges": "0/-1", "above_valence_band_eV": 1.67, "below_conduction_band_eV": 0.37}], "formation_energy_with_fermi_level_at_valence_band_top_eV": {"+2": 4.18, "+1": 4.26, "0": 5.49, "-1": 7.16, "-2": 9.91}, "formation_energy_with_fermi_level_in_mid_gap_eV": 5.28, "growth_for_these_energies": {"favours_the_defect": "most", "chemical_potentials_from_elements_at_0_K_eV": {"Re": -2.34, "Cu": 0.0}, "in_equilibrium_with": ["the phases into which the crystal would decompose, in its place", "elemental Cu", "solid CuO from the Materials Project", "solid ReO₃ from the Materials Project"]}, "unpaired_electrons": {"+2": null, "+1": 5, "0": 4, "-1": 3}, "capture_of_a_carrier": {"charge_before": 0, "captures": "hole", "zero_phonon_line_eV": 1.23, "relaxation_energy_eV": 0.1, "mean_phonon_energy_meV": null, "huang_rhys_factor": null, "classical_barrier_to_nonradiative_capture_eV": null, "emission_peak_if_radiative_eV": 1.13, "emission_width_at_300_K_eV": 0.17}}, "bader_charges": {"method": "Bader's partition of r²SCAN's density in our DFT code, on VASP's structures and spins, in units of e. They are usually much smaller than formal charges.", "by_the_cell's_charge": {"+2": {"guest": 0.85, "atom_that_it_replaces": 0.57, "nearest_neighbours": [{"element": "O", "count": 2, "mean_charge": -1.15, "in_the_perfect_crystal": -1.15}]}, "+1": {"guest": 0.78, "atom_that_it_replaces": 0.57, "nearest_neighbours": [{"element": "O", "count": 2, "mean_charge": -1.16, "in_the_perfect_crystal": -1.15}]}, "0": {"guest": 0.55, "atom_that_it_replaces": 0.57, "nearest_neighbours": [{"element": "O", "count": 2, "mean_charge": -1.17, "in_the_perfect_crystal": -1.15}]}, "−1": {"guest": 0.51, "atom_that_it_replaces": 0.57, "nearest_neighbours": [{"element": "Cu", "count": 1, "mean_charge": 0.38, "in_the_perfect_crystal": 0.58}, {"element": "O", "count": 2, "mean_charge": -1.16, "in_the_perfect_crystal": -1.15}]}}}, "second_code": {"method": "Our DFT code repeated the stable states in r²SCAN as single points on VASP's structures and spins, with its own PAW files and its own energies of the elements. It then searched each for a lower electronic state, with the spin free and the atoms held. The structures, the band edges, any change in a larger supercell and any hydrogen-like estimate are taken from the first calculation, so those aren't checked.", "levels_above_valence_band": {"(+2/+1)": {"VASP_eV": 0.09, "dft_eV": 0.12, "difference_as_percent_of_the_gap": 1.9}, "(+1/0)": {"VASP_eV": 1.23, "dft_eV": 1.25, "difference_as_percent_of_the_gap": 1.0}, "(0/−1)": {"VASP_eV": 1.67, "dft_eV": 1.73, "difference_as_percent_of_the_gap": 3.0}}, "formation_energy_from_the_elements_in_mid_gap": {"VASP_eV": 3.02, "dft_eV": 2.94, "difference_as_percent": -2.5}, "search_by_charge": {"+2": "It found a state 0.09 eV below its first run, with a net moment of 4.0 μB.", "+1": "It found no state more than 0.05 eV lower.", "0": "It found no state more than 0.05 eV lower.", "−1": "It found no state more than 0.05 eV lower."}}}, "HSE06": {"method": {"name": "HSE06 supercell at one k-point, with the atoms relaxed from where r²SCAN left them after a search in PBEsol, and corrected for its size, with r²SCAN's changes of energy in a larger supercell of 120 atoms", "program": "Our DFT code, after the semilocal runs in VASP 6.6.1, with our own scripts for the search, the relaxations and the size correction", "known_error": "As it's run here, against 33 measured levels of 4d and 5d metals on a site (21 in Si or Ge), this method was 0.12 eV off on average, or 10% of the gap (32% at worst), and mostly too high, where guessing mid-gap is 26% off. Any that it didn't find in the gap (6) count as at its edge. That passed our mark. The tests of the method as it's run here weren't blind: the calculation, and our rules for which values count, were refined after results on those cases had been seen, though nothing was fitted to them."}, "values": {"host_band_gap_eV": 2.03, "stable_charges": [1, 0, -1], "transition_levels": [{"charges": "+1/0", "above_valence_band_eV": 1.23, "below_conduction_band_eV": 0.8}, {"charges": "0/-1", "above_valence_band_eV": 1.86, "below_conduction_band_eV": 0.17}], "capture_of_a_carrier": {"charge_before": 0, "captures": "hole", "zero_phonon_line_eV": 1.23, "relaxation_energy_eV": 0.08, "mean_phonon_energy_meV": null, "huang_rhys_factor": null, "classical_barrier_to_nonradiative_capture_eV": null, "emission_peak_if_radiative_eV": 1.15, "emission_width_at_300_K_eV": 0.15}}}, "DD-RSH-CAM": {"method": {"name": "DD-RSH-CAM supercell at one k-point, with the atoms relaxed from where r²SCAN left them after a search in PBEsol, and also from where the other hybrid did, and corrected for its size, with r²SCAN's changes of energy in a larger supercell of 120 atoms", "program": "Our DFT code, after the semilocal runs in VASP 6.6.1, with our own scripts for the search, the relaxations and the size correction", "known_error": "As it's run here, against 31 measured levels of 4d and 5d metals on a site (21 in Si or Ge), this method was 0.17 eV off on average, or 13% of the gap (32% at worst), and mostly too high, where guessing mid-gap is 25% off. Any that it didn't find in the gap (6) count as at its edge. That passed our mark. It gave no value for 2 more. The tests of the method as it's run here weren't blind: the calculation, and our rules for which values count, were refined after results on those cases had been seen, though nothing was fitted to them."}, "values": {"host_band_gap_eV": 2.34, "stable_charges": null, "transition_levels": [{"charges": "+2/+1", "above_valence_band_eV": null, "below_conduction_band_eV": null}, {"charges": "+1/0", "above_valence_band_eV": null, "below_conduction_band_eV": null}]}}}, "agreement": "The functionals r²SCAN and HSE06 agree that this defect can turn positive (a donor level) or negative (an acceptor level), but not on its charges: in r²SCAN it is stable at a charge of +2, +1, 0 and −1; in HSE06 at +1, 0 and −1. A level counts here however deep it is, and needn't dope the crystal. The defect has no settled list of charges in DD-RSH-CAM. Of the levels that can be compared, (0/−1) differs most: r²SCAN and HSE06 put it 82% and 92% of the way up their gaps, and differ by 10% of the gap. Levels that aren't settled in DD-RSH-CAM are left out of this comparison, and may differ more. These results aren't independent: the hybrids start from r²SCAN's structures and spins, or from each other's, and try no other charge, and r²SCAN takes HSE06's band edges. At a charge of +2 their spins differ, with a net moment of 2 μB in r²SCAN, 4 μB in HSE06 and 2 μB in DD-RSH-CAM.", "formation_energy_from_the_elements_in_mid_gap": {"about": "The guest comes from its element at 0 K, and any atom that it replaces returns to its own, so no compound limits their chemical potentials. The Fermi level is in the middle of HSE06's gap, and each method has its own lowest charge there. The elements have r²SCAN's structures and magnetic orders in each method, but for weak moments and moves worth under 0.05 eV, and any change that r²SCAN found in a larger supercell is added in each. Unless it's noted otherwise, the r²SCAN and rev-vdW-DF2 values are VASP's, shifted by our DFT code's difference from it on single points in r²SCAN. The HSE06 value comes from the same code and supercells as its levels, with no dispersion forces. The rev-vdW-DF2 value comes from single points in VASP on r²SCAN's structures and spins, at each charge within 0.5 eV of the lowest in r²SCAN. HSE06's and rev-vdW-DF2's formation energies haven't been checked against measurements. HSE06's value rests on elemental Re, and a hybrid is poorly suited to a metal with partly filled d bands.", "r²SCAN": {"program": "VASP, shifted towards our DFT code", "charge": 1, "energy_eV": 2.94}, "HSE06": {"program": "our DFT code", "charge": 1, "energy_eV": 3.27, "by_charge_with_fermi_level_at_valence_band_top_eV": {"+1": 2.25, "0": 3.48, "−1": 5.35}}, "rev-vdW-DF2": {"program": "VASP, shifted towards our DFT code", "charge": 1, "energy_eV": 3.55}, "agreement": {"on_the_sign": "they agree", "spread_eV": 0.61, "spread_as_percent_of_the_mean_size": 19}}, "explaining_quantities": {"about": "These are for the first supercell, and the charges that came out stable, except those whose energy is only an estimate. Each functional relaxes from the last one's structure, and stops once it's predicted to gain under 8 meV more (16 in r²SCAN, after its first step), so distances may be a few hundredths of an Å off its own minimum, or still the last one's. One k-point can split bonds that should be equal, by as much as 6% for a soft centre in a narrow gap, and so a splitting of that size doesn't show a real distortion. A guest's move off its site may be false too. Orbitals are Kohn–Sham ones at the supercell's one k-point, which misses the band edges, and count from that functional's own valence-band top with no correction for the cell's charge, so they aren't transition levels. The nearest atoms needn't all be bonded.", "host_band_edges_on_r²SCAN's_structure_with_the_mean_potentials_aligned": {"r²SCAN": {"valence_band_top_eV": 0.0, "conduction_band_bottom_eV": 0.79}, "HSE06": {"valence_band_top_eV": -0.82, "conduction_band_bottom_eV": 1.21}}, "host_static_permittivity_in_r²SCAN_principal_values": [9.2, 9.2, 9.2], "r²SCAN": {"moments_and_shares": "within VASP's atomic spheres", "nearest_atoms_of_the_replaced_atom_Å": {"O": [1.84, 1.84]}, "by_charge": {"+2": {"is_settled": false, "nearest_atoms_Å": {"O": [1.97, 1.97]}, "guest_off_its_site_Å": 0.06, "largest_move_of_a_host_atom_Å": 0.21, "the_cell's_moment_μB": 2, "moment_on_the_guest_μB": 1.75, "highest_filled_orbital": {"eV": -0.2, "percent_on_the_guest": 24}, "lowest_empty_orbital": {"eV": 0.13, "percent_on_the_guest": 32}}, "+1": {"nearest_atoms_Å": {"O": [2.03, 2.04]}, "guest_off_its_site_Å": 0.01, "largest_move_of_a_host_atom_Å": 0.21, "the_cell's_moment_μB": 5, "moment_on_the_guest_μB": 3.24, "highest_filled_orbital": {"eV": -0.06, "percent_on_the_guest": 12}, "lowest_empty_orbital": {"eV": 0.64, "percent_on_the_guest": 52}}, "0": {"nearest_atoms_Å": {"O": [2.04, 2.05]}, "guest_off_its_site_Å": 0.01, "largest_move_of_a_host_atom_Å": 0.25, "the_cell's_moment_μB": 4, "moment_on_the_guest_μB": 2.62, "highest_filled_orbital": {"eV": 0.54, "percent_on_the_guest": 49}, "lowest_empty_orbital": {"eV": 0.85, "percent_on_the_guest": 14}}, "-1": {"nearest_atoms_Å": {"O": [2.04, 2.08], "Cu": [2.48, 2.53]}, "guest_off_its_site_Å": 0.36, "largest_move_of_a_host_atom_Å": 0.77, "the_cell's_moment_μB": 3, "moment_on_the_guest_μB": 2.32, "highest_filled_orbital": {"eV": 0.48, "percent_on_the_guest": 32}, "lowest_empty_orbital": {"eV": 1.22, "percent_on_the_guest": 4}}}}, "HSE06": {"moments_and_shares": "Hirshfeld's and Voronoi's, in our DFT code", "nearest_atoms_of_the_replaced_atom_Å": {"O": [1.84, 1.84]}, "by_charge": {"+1": {"nearest_atoms_Å": {"O": [2.0, 2.0]}, "guest_off_its_site_Å": 0.0, "largest_move_of_a_host_atom_Å": 0.17, "the_cell's_moment_μB": 5, "moment_on_the_guest_μB": 3.32, "highest_filled_orbital": {"eV": -0.04, "percent_on_the_guest": 16}, "lowest_empty_orbital": {"eV": 1.79, "percent_on_the_guest": 30}}, "0": {"nearest_atoms_Å": {"O": [2.01, 2.01]}, "guest_off_its_site_Å": 0.0, "largest_move_of_a_host_atom_Å": 0.18, "the_cell's_moment_μB": 4, "moment_on_the_guest_μB": 2.78, "highest_filled_orbital": {"eV": 1.07, "percent_on_the_guest": 45}, "lowest_empty_orbital": {"eV": 2.04, "percent_on_the_guest": 26}}, "-1": {"nearest_atoms_Å": {"O": [2.0, 2.03]}, "guest_off_its_site_Å": 0.21, "largest_move_of_a_host_atom_Å": 0.37, "the_cell's_moment_μB": 3, "moment_on_the_guest_μB": 2.43, "highest_filled_orbital": {"eV": 1.25, "percent_on_the_guest": 23}, "lowest_empty_orbital": {"eV": 2.51, "percent_on_the_guest": 2}}}}, "DD-RSH-CAM": {"moments_and_shares": "Hirshfeld's and Voronoi's, in our DFT code", "nearest_atoms_of_the_replaced_atom_Å": {"O": [1.84, 1.84]}, "by_charge": {"+2": {"is_settled": false, "nearest_atoms_Å": {"O": [2.0, 2.0]}, "guest_off_its_site_Å": 0.02, "largest_move_of_a_host_atom_Å": 0.23, "the_cell's_moment_μB": 2, "moment_on_the_guest_μB": 2.37, "highest_filled_orbital": {"eV": 1.14, "percent_on_the_guest": 21}, "lowest_empty_orbital": {"eV": 2.26, "percent_on_the_guest": 2}}, "+1": {"is_settled": false, "nearest_atoms_Å": {"O": [2.0, 2.0]}, "guest_off_its_site_Å": 0.0, "largest_move_of_a_host_atom_Å": 0.16, "the_cell's_moment_μB": 5, "moment_on_the_guest_μB": 2.97, "highest_filled_orbital": {"eV": 1.08, "percent_on_the_guest": 1}, "lowest_empty_orbital": {"eV": 2.97, "percent_on_the_guest": 37}}, "0": {"is_settled": false, "nearest_atoms_Å": {"O": [2.01, 2.01]}, "guest_off_its_site_Å": 0.0, "largest_move_of_a_host_atom_Å": 0.17, "the_cell's_moment_μB": 4, "moment_on_the_guest_μB": 2.52, "highest_filled_orbital": {"eV": 1.91, "percent_on_the_guest": 46}, "lowest_empty_orbital": {"eV": 3.22, "percent_on_the_guest": 16}}}}}, "structure": {"host": {"relaxed_in": "r²SCAN", "relaxed_by": "our DFT code", "origin_choice": 2, "cell": {"a": 4.247}, "sites": [["Cu", "4b", 0, 0, 0], ["O", "2a", 0.25, 0.25, 0.25]], "starting_structure": "a measured one from the Crystallography Open Database"}, "defect_in_r²SCAN": {"supercell_vectors_Å": [[0.0, -4.247, -8.493], [-8.493, 0.0, 4.247], [-4.247, 8.493, 0.0]], "the_16_nearest_atoms_from_the_guest_by_charge_Å": {"+2, not settled": [["O", -1.12, -1.11, -1.18], ["O", 1.26, 1.08, 1.07], ["Cu", -1.94, -0.02, 1.95], ["Cu", -1.99, 1.93, -0.04], ["Cu", 0.04, -1.99, 2.0], ["Cu", 0.04, 1.96, -2.05], ["Cu", 2.05, -1.96, -0.01], ["Cu", 2.02, -0.01, -2.0], ["Cu", 0.05, 2.07, 2.05], ["Cu", -2.11, -2.12, 0.01], ["Cu", 0.08, -2.14, -2.12], ["Cu", 2.24, 2.14, -0.07], ["Cu", -2.16, -0.02, -2.24], ["Cu", 2.27, -0.03, 2.15], ["O", -0.97, 3.11, -1.03], ["O", 1.05, -3.14, 0.99]], "+1": [["O", -1.19, -1.13, -1.2], ["O", 1.21, 1.12, 1.2], ["Cu", 2.01, -0.01, -2.01], ["Cu", -2.05, 1.99, 0.0], ["Cu", 2.04, -2.0, 0.0], ["Cu", -0.02, -2.01, 2.03], ["Cu", -2.02, 0.01, 2.02], ["Cu", 0.01, 2.01, -2.04], ["Cu", 0.0, 2.15, 2.14], ["Cu", 2.18, 2.12, 0.01], ["Cu", -2.18, -2.13, -0.01], ["Cu", 0.0, -2.16, -2.16], ["Cu", -2.23, -0.02, -2.23], ["Cu", 2.24, 0.0, 2.23], ["O", 1.0, -3.15, 1.0], ["O", -1.02, 3.14, -1.01]], "0": [["O", -1.18, -1.16, -1.19], ["O", 1.19, 1.17, 1.19], ["Cu", 1.97, -1.92, 0.01], ["Cu", -1.97, 1.93, -0.01], ["Cu", 1.99, 0.03, -2.02], ["Cu", -2.0, -0.03, 2.02], ["Cu", 0.02, 2.0, -2.06], ["Cu", -0.02, -2.01, 2.06], ["Cu", -2.12, -2.12, 0.07], ["Cu", 2.14, 2.13, -0.06], ["Cu", -0.04, 2.14, 2.15], ["Cu", 0.04, -2.15, -2.15], ["Cu", 2.18, 0.0, 2.19], ["Cu", -2.19, 0.01, -2.18], ["O", -1.02, 3.14, -1.05], ["O", 1.03, -3.14, 1.04]], "-1": [["O", 1.2, 1.13, 1.2], ["O", -1.19, -1.26, -1.14], ["Cu", 1.73, -1.76, -0.09], ["Cu", 1.84, 1.6, -0.69], ["Cu", -2.14, 1.8, -0.16], ["Cu", -1.99, -0.34, 1.95], ["Cu", -0.17, 1.88, 2.14], ["Cu", -0.08, 1.73, -2.33], ["Cu", 2.09, -0.27, 2.03], ["Cu", 0.13, -2.38, 1.89], ["Cu", -2.23, -0.19, -2.2], ["Cu", 2.1, -0.39, -2.31], ["Cu", -0.08, -2.3, -2.19], ["Cu", -2.12, -2.43, -0.07], ["O", -3.17, 0.72, 0.98], ["O", -1.2, 2.88, -1.36]]}}}, "notes": {"on all the methods": ["Charges from +4 to −2 were calculated, in a supercell of 54 atoms whose images lie 9.5 Å apart. There, at one mean-value k-point, away from Γ, VASP relaxed 79 defect structures with PBEsol, and then, with r²SCAN, the best at each charge that the defect held. A relaxation stops, often at its first step in the second functional, once it is predicted to gain under 4 meV more in the first or 8 meV in the second (16 after its first step), and that gain is counted. One that runs out of steps may have up to 50 meV left. The size correction (after Kumagai and Oba) uses a static permittivity of 9.2. Of the structures in PBEsol, 32 began from random distortions, at charges of +2, +1, 0 and −1. Where PBEsol left other forms near the best there, the lowest few were relaxed in r²SCAN too. That stage, with its finds carried to nearby charges, lowered the first supercell's own state by 0.40 eV at +1, 0.06 eV at 0 and 0.15 eV at −1.", "Only the nearest neighbours are listed, so longer bonds may be left out.", "Every value leaves out spin–orbit coupling, which in r²SCAN narrows the host's gap by 0.09 eV (11%). It is strong in the 5d shell of Re, so any level or spin that involves that shell is less sure.", "The host was relaxed with its symmetry kept. On a coarser k-mesh that both codes took, VASP's gap with the supercell's PAW files differs from our DFT code's in HSE06 by +0.007 eV (+0.4%), and in DD-RSH-CAM by +0.018 eV (+0.8%).", "DD-RSH-CAM's share of exact exchange comes from the electronic permittivity in r²SCAN, and wasn't made self-consistent. Fitted to the screening in the random-phase approximation on r²SCAN's bands, its inverse range is 1.37 Å⁻¹.", "The search can still miss a lower structure. In 91 settled defects of a random sample, twelve further random starting structures at each charge that they held lowered the least energy at some Fermi level by over 0.1 eV in 11, in r²SCAN's first supercell. The median of those falls was 0.4 eV (17% of the gap), and the largest 1.9 eV. Counting unstable charges too, 27 of 424 states fell by over 0.1 eV. This record's values include no such further random structures.", "At a charge of +1, 0 and −1, the stage with random starts replaced the search's earlier state, for a gain of under 0.5 eV. That earlier state didn't go on to any larger supercell or hybrid, where it could be the lower. ", "To scale any error here, 0.1 eV is 4.9% of this crystal's gap in HSE06. The tests and other runs of ours that the methods' notes cite mostly used earlier builds of the programs."], "on r²SCAN": ["At a charge of +2, r²SCAN in our DFT code has a state with a net moment of 4.0 μB that lies 0.09 eV lower on the same structure. It has a carrier in a wide orbital, which that functional's narrow gap favours, so it may be false.", "Aligned by the mean electrostatic potential, HSE06's valence-band top lies 0.82 eV below r²SCAN's, and its conduction-band bottom 0.42 eV above r²SCAN's, whose gap is 0.79 eV with the supercell's settings. Unless it is said below, a deep level stays put while those edges move, so its depth changes by that edge's shift.", "With r²SCAN, VASP also relaxed the states that are stable or nearly so in a larger supercell, of 120 atoms whose images lie 12.7 Å apart, and corrected them likewise. That changed their energies by +0.03 eV at +2, +0.04 eV at +1, +0.06 eV at 0 and −0.01 eV at −1. The results include those changes, while the structures and the relaxation that follows a capture are the first cell's. Any other charge takes the change of the nearest one that was repeated. Counting from the valence-band top, the first cell alone gave (+2/+1) at 0.07 eV; (+1/0) at 1.21 eV; (0/−1) at 1.74 eV.", "At a charge of +2, with two unpaired electrons and 64% of the atoms' spin on one Re, it has 2 O at 1.97 Å, where Cu had 2 O at 1.84 Å. At a charge of +1, with five unpaired electrons and 66% of the atoms' spin on one Re, it has 2 O at 2.03 Å, where Cu had 2 O at 1.84 Å. At a charge of 0, with four unpaired electrons and 68% of the atoms' spin on one Re, it has 2 O at 2.04 Å, where Cu had 2 O at 1.84 Å. At a charge of −1, with three unpaired electrons and 79% of the atoms' spin on one Re, it has 2 O at 2.04 to 2.08 Å and 1 Cu at 2.48 Å, where Cu had 2 O at 1.84 Å, and lies 0.4 Å off the site, and 2 Cu atoms have moved 0.7 to 0.8 Å off their sites.", "At a charge of −2 it or the atoms near it can rearrange, but the best such structure that was found misses being stable by 0.72 eV where it comes nearest: it has 2 O at 1.95 Å, where Cu had 2 O at 1.84 Å, and 2 Cu atoms have moved 0.7 to 0.8 Å towards the defect's site.", "These energies put the crystal 34 meV per atom above its competing phases of other formulas, so it is taken as level with them, which narrows the chemical potentials' range or fixes them.", "At a charge of 0 the defect can capture a hole from the valence-band top, which frees 1.23 eV. The atoms then move, by 2.6 amu^½ Å in mass-weighted distance, and give 0.10 eV to phonons, so the emission peaks at 1.13 eV. Of that relaxation, 0.03 eV is the correction for the cell's size, mostly for the ions' polarisation beyond it. The motion and its forces are only those within the cell. They relax too little within the cell for the phonons' energy to be told from noise, but by a classical estimate the band is 0.17 eV wide at half its height at 300 K. As it came, that energy is 39 meV, for a Huang–Rhys factor of 2.6, which is only for information. The two states' parabolas cross 3.2 eV up, which is the classical barrier to capture without light. Any error in HSE06's gap passes into these energies. This isn't the light of a transition within Re's own d or f shells, which wasn't calculated. With so little relaxation the barrier can't be told from noise either. In our tests of an earlier version of this method in GaN, emission peaks were 0.15 to 0.9 eV too low, or 4 to 26% of its gap.", "Where Re has a partly filled d or f shell, its levels are less sure, since r²SCAN misplaces such a shell. The spin isn't settled, since in the first supercell, with no unpaired electrons the charge of +2 lies only about 0.12 eV higher than with two. That near the valence-band top, and at so high a charge, (+2/+1) may not lie in the gap at all, given the error of the correction for the cell's size.", "O₂ is taken as no richer than at 1000 K and 1 bar, and all else is at 0 K.", "The level (+2/+1) lies inside r²SCAN's own valence band, and would leave the gap if it moved with that edge to HSE06's. The level (0/−1) lies inside r²SCAN's own conduction band, and would leave the gap if it moved with that edge to HSE06's.", "The chemical potentials rest on energies at 0 K in r²SCAN, by our DFT code, of the elements, the host and any competing phases, each relaxed within its symmetry and searched for lower magnetic states in small cells. Those phases were picked from lists of known and predicted crystals by earlier calculations and learned potentials' estimates, so one may have been missed. Unmeasured cells that seem to be only the host with a little of the guest weren't counted."], "on HSE06": ["Our DFT code then relaxed the perfect cell and ten of the defect's structures in HSE06, on the same lattice. The perfect cell's atoms moved by up to 0.01 Å, which gained 0.01 eV, and the defect's structures were given the same moves beforehand. The valence-band top is the perfect cell's highest level, moved by HSE06's step from its k-point to the true top, and the gap of 2.0 eV is HSE06's by our DFT code.", "At each structure's end our DFT code searched for a lower electronic state, with the net spin free. The atoms were held in that search, so it can miss a state that is lower only once they have moved. At a charge of +2 the state that counts is that search's, with four unpaired electrons, and lies 0.17 eV below the state with two unpaired electrons from which the search began, which is part of its gain on relaxing. At a charge of −1 the state that counts is that search's, with three unpaired electrons, and lies 0.32 eV below the state with one unpaired electron from which the search began, which is part of its gain on relaxing.", "With r²SCAN, VASP also relaxed the states that are stable or nearly so in a larger supercell, of 120 atoms whose images lie 12.7 Å apart, and corrected them likewise. That changed their energies by +0.03 eV at +2, +0.04 eV at +1, +0.06 eV at 0 and −0.01 eV at −1. HSE06 wasn't run in that cell, and its energies at those charges are given the same changes. Any other charge takes the change of the nearest one that was repeated.", "As the Fermi level rises through the gap, the defect's charge goes from +1 to 0, then −1. (+1/0) lies 1.23 eV above the valence-band top and 0.80 eV below the conduction-band bottom. (0/−1) lies 1.86 eV above the valence-band top and 0.17 eV below the conduction-band bottom.", "Counting from the valence-band top, the study from r²SCAN's energies, in the same gap, has (+2/+1) at 0.09 eV; (+1/0) at 1.23 eV; (0/−1) at 1.67 eV.", "At a charge of +1, with five unpaired electrons and 65% of the atoms' spin on one Re, it has 2 O at 2.00 Å, where Cu had 2 O at 1.84 Å. At a charge of 0, with four unpaired electrons and 69% of the atoms' spin on one Re, it has 2 O at 2.01 Å, where Cu had 2 O at 1.84 Å. At a charge of −1, with three unpaired electrons and 80% of the atoms' spin on one Re, it has 2 O at 2.00 to 2.03 Å, where Cu had 2 O at 1.84 Å.", "The defect's own relaxation in HSE06 gained 0.26 eV at +2, 0.05 eV at +1, 0.07 eV at 0, 0.52 eV at −1 and 0.30 eV at −2.", "At a charge of 0 the defect can capture a hole from the valence-band top, which frees 1.23 eV. The atoms then move, by 2.0 amu^½ Å in mass-weighted distance, and give 0.08 eV to phonons, so the emission peaks at 1.15 eV. Of that relaxation, 0.03 eV is the correction for the cell's size, mostly for the ions' polarisation beyond it. The motion and its forces are only those within the cell. They relax too little within the cell for the phonons' energy to be told from noise, but by a classical estimate the band is 0.15 eV wide at half its height at 300 K. As it came, that energy is 52 meV, for a Huang–Rhys factor of 1.5, which is only for information. The two states' parabolas cross 4.2 eV up, which is the classical barrier to capture without light. Any error in HSE06's gap passes into these energies. This isn't the light of a transition within Re's own d or f shells, which wasn't calculated. With so little relaxation the barrier can't be told from noise either. This hybrid's light, as it's calculated here, wasn't checked against measurement.", "Where Re has a partly filled d or f shell, its levels are less sure, since its starting structures and spins come from semilocal functionals, and a hybrid too can misplace such a shell."], "on DD-RSH-CAM": ["Our DFT code then relaxed the perfect cell and twelve of the defect's structures in DD-RSH-CAM, on the same lattice. The perfect cell's atoms moved by up to 0.01 Å, which gained 0.01 eV, and the defect's structures were given the same moves beforehand. The valence-band top is the perfect cell's highest level, moved by DD-RSH-CAM's step from its k-point to the true top, and the gap of 2.3 eV is DD-RSH-CAM's by our DFT code. DD-RSH-CAM's share of exact exchange falls from 100% at short range to 12% at long range, which is the inverse of the crystal's electronic permittivity, and is half way between at 0.3 Å. In our tests DD-RSH-CAM gives Cu₂O its measured gap, but makes those of CuCl, CuBr and CuI 0.5 to 0.8 eV too wide.", "At each structure's end our DFT code searched for a lower electronic state, with the net spin held, since that search didn't finish in the perfect cell. The atoms were held in that search, so it can miss a state that is lower only once they have moved. For the states that count it found none more than 0.03 eV lower.", "At a charge of +2 the defect was also relaxed from the structure and spin that it has in HSE06, which gave no clearly lower state that it holds tightly. At a charge of −1 the defect was also relaxed from the structure and spin that it has in HSE06, which gave no clearly lower state that it holds tightly.", "With r²SCAN, VASP also relaxed the states that are stable or nearly so in a larger supercell, of 120 atoms whose images lie 12.7 Å apart, and corrected them likewise. That changed their energies by +0.03 eV at +2, +0.04 eV at +1, +0.06 eV at 0 and −0.01 eV at −1. DD-RSH-CAM wasn't run in that cell, and its energies at those charges are given the same changes. Any other charge takes the change of the nearest one that was repeated.", "As the Fermi level rises through the gap, the defect's charge seems to go from +2 to +1, then 0. (+2/+1) isn't settled, and came out 0.76 eV above the valence-band top and 1.58 eV below the conduction-band bottom. (+1/0) isn't settled, and came out 2.32 eV above the valence-band top and 0.02 eV below the conduction-band bottom. No negative state was found to be stable in the gap.", "Counting from the valence-band top, the study from r²SCAN's energies, in HSE06's gap of 2.0 eV, has (+2/+1) at 0.09 eV; (+1/0) at 1.23 eV; (0/−1) at 1.67 eV. That puts (+2/+1) 1.95 eV, (+1/0) 0.80 eV and (0/−1) 0.37 eV below HSE06's conduction-band bottom.", "At a charge of +2, with two unpaired electrons, it has 2 O at 2.00 Å, where Cu had 2 O at 1.84 Å. At a charge of +1, with five unpaired electrons, it has 2 O at 2.00 Å, where Cu had 2 O at 1.84 Å. At a charge of 0, with four unpaired electrons, it has 2 O at 2.01 Å, where Cu had 2 O at 1.84 Å.", "The defect's own relaxation in DD-RSH-CAM gained 0.15 eV at +2, 0.09 eV at +1, 0.15 eV at 0, 0.35 eV at −1 and 0.55 eV at −2.", "Where Re has a partly filled d or f shell, its levels are less sure, since its starting structures and spins come from semilocal functionals, and a hybrid too can misplace such a shell. "]}, "run_times": ["HSE06 single point, with a search for lower states, in our DFT code, 2 runs (54 atoms): 329 to 455 s each on 8 vCPUs (AMD EPYC).", "HSE06 relaxation, with a search for lower states, in our DFT code, 12 runs (54 atoms): 165 to 7,035 s each on 8 vCPUs (AMD EPYC, Intel Xeon).", "HSE06 band edges of the host in our DFT code (6 atoms): 7 s on 16 vCPUs (AMD EPYC).", "DD-RSH-CAM single point, with a search for lower states, in our DFT code (54 atoms): 2,139 s on 8 vCPUs (AMD EPYC).", "DD-RSH-CAM relaxation, with a search for lower states, in our DFT code, 14 runs (54 atoms): 234 to 5,934 s each on 8 vCPUs (AMD EPYC, Intel Xeon).", "DD-RSH-CAM band edges of the host in our DFT code (6 atoms): 8 s on 16 vCPUs (AMD EPYC).", "HSE06 single point of a reference in our DFT code, 2 runs (1 to 2 atoms): 38 to 48 s each on 8 vCPUs (AMD EPYC).", "r²SCAN single point, with a search for lower states, in our DFT code, 5 runs (54 atoms): 77 to 221 s each on 8 vCPUs (Intel Xeon).", "r²SCAN single point of a reference in our DFT code, 2 runs (1 to 2 atoms): 4 to 6 s each on 8 vCPUs (AMD EPYC)."]}